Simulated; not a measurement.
{"formula": "Cs2GaF5", "space_group": "P4/mmm", "property": "electric field gradients and quadrupole couplings", "method": {"name": "r²SCAN", "program": "dft", "known_error": "In our tests on 74 crystals, 83 quadrupole couplings of various elements lay typically 10% from the measured ones, and within 25% four times in five, though small ones can be far off."}, "notes": ["The gradients are for atoms at rest. Vzz is the tensor's principal value of largest size. A coupling is the size of eQVzz/h, for the isotope's tabulated quadrupole moment Q (Stone, IAEA, INDC(NDS)-0833, 2021). A site's number counts its element's sites in the structure's order.", "The remaining notes are on the crystal's structure and ground state.", "The gap of a halide in r²SCAN is typically 25 to 35% too narrow, by our tests."], "values": {"sites": {"Cs": {"Vzz_1e21_V_per_m2": 9.11, "asymmetry": 0.71, "isotope": "133Cs", "quadrupole_coupling_size_MHz": 0.755, "highest_NQR_line_MHz": 0.153}, "Ga": {"Vzz_1e21_V_per_m2": 9.15, "asymmetry": 0.0, "Vzz_axis": "along c (towards a neighbouring F)", "isotope": "69Ga", "quadrupole_coupling_size_MHz": 37.8, "highest_NQR_line_MHz": 18.9}, "F1": {"Vzz_1e21_V_per_m2": 12.5, "asymmetry": 0.0}, "F2": {"Vzz_1e21_V_per_m2": 9.24, "asymmetry": 0.07}}}, "structure": {"cell": {"a": 6.572, "c": 3.991}, "sites": [["Cs", "2e", 0, 0.5, 0.5], ["Ga", "1a", 0, 0, 0], ["F", "1b", 0, 0, 0.5], ["F", "4j", 0.2012, 0.2012, 0]], "relaxed_in": "r²SCAN", "starting_structure": "a calculated one, made by putting other elements into a structure from the Materials Project or the Crystallography Open Database and relaxing it with the learned potential PET-OMat"}, "ground_state": {"method": "r²SCAN", "program": "dft", "energy_above_hull_meV_per_atom": 0, "magnetic_order": "none"}, "notes_on_the_results": {"notes": ["By Löwdin's projections, Ga's p orbital along the axis of Vzz holds 0.37 electrons, and the two across it 0.39 each on average. These counts move charge from anions to cations, so they compare only between sites with like neighbours, and to about 0.03 electron. In our tests an imbalance of under 0.2 electron followed the gradient poorly."]}, "run_times": {"this_property": ["r²SCAN single point with electric field gradients (8 atoms, 216 k-points): 9 s on 4 vCPUs (Intel Xeon).", "r²SCAN single point (8 atoms, 216 k-points): 20 s on 4 vCPUs (Intel Xeon).", "Together these used 1.9 vCPU-minutes."]}}